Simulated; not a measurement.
{"formula": "C4H18N2O9P2Zn", "space_group": "P-1", "property": "refractive index and optical absorption", "method": {"name": "r²SCAN+rVV10 by independent particles, moved to HSE06's gap, without excitons, local fields, phonons or spin–orbit coupling", "program": "dft", "known_error": "In our tests on 54 crystals with direct gaps over 1.2 eV, it missed the refractive index measured below the gap by 3% on average, while Abbe numbers were about a quarter too high, and absorption near the edge was often only half the measured."}, "notes": ["Local fields would lower the index and the absorption most for light polarised perpendicular to its chains.", "The onsets share the error of HSE06's gap. In our tests on 19 crystals other than halides to which it gave over 6 eV, HSE06 missed the measured gap, mostly an edge of absorption, by 0.65 eV on average, and was usually too narrow.", "The remaining notes are on the crystal's structure and ground state.", "The gap in r²SCAN+rVV10 is typically 20 to 30% too narrow, by our tests."], "values": {"refractive_index_at_long_wavelengths": 1.55, "electronic_permittivity": 2.39, "refractive_index_at_589_nm": 1.56, "refractive_index_at_589_nm_by_polarisation": {"at 46° from a": 1.54, "at 43° from c": 1.56, "at 34° from b": 1.56}, "birefringence_at_long_wavelengths": 0.021, "birefringence_at_589_nm": 0.022, "abbe_number": 81, "onset_of_direct_absorption_at_1_per_μm_eV": 7.33, "onset_above_band_gap_eV": 0.5, "onset_of_direct_absorption_at_10_per_μm_eV": 8.32, "direct_absorption_at_589_nm_per_μm": 0, "efficiency_of_an_ideal_solar_cell_0.5_μm_thick_by_direct_absorption_percent": 0.0}, "structure": {"cell": {"a": 8.089, "b": 8.67, "c": 8.737, "alpha": 88.09, "beta": 90.31, "gamma": 90.31}, "sites": [["N", "2i", 0.0309, 0.3049, 0.0979], ["N", "2i", 0.4486, 0.8714, 0.672], ["H", "2i", 0.0343, 0.2811, 0.2148], ["H", "2i", 0.0577, 0.0472, 0.6309], ["H", "2i", 0.0553, 0.4828, 0.8335], ["H", "2i", 0.0759, 0.7417, 0.95], ["H", "2i", 0.1534, 0.5177, 0.1032], ["H", "2i", 0.1246, 0.8324, 0.1912], ["H", "2i", 0.165, 0.1068, 0.0454], ["H", "2i", 0.1696, 0.2562, 0.9006], ["H", "2i", 0.2873, 0.2774, 0.0713], ["H", "2i", 0.2874, 0.7649, 0.1258], ["H", "2i", 0.3222, 0.8622, 0.6449], ["H", "2i", 0.3321, 0.0504, 0.4329], ["H", "2i", 0.3879, 0.6008, 0.9658], ["H", "2i", 0.4004, 0.9119, 0.9021], ["H", "2i", 0.4018, 0.0811, 0.7806], ["H", "2i", 0.4085, 0.0082, 0.1673], ["H", "2i", 0.4624, 0.1667, 0.5458], ["H", "2i", 0.4922, 0.7606, 0.6979], ["Zn", "2i", 0.258, 0.4562, 0.4679], ["C", "2i", 0.0286, 0.4761, 0.08], ["C", "2i", 0.1736, 0.2311, 0.0235], ["C", "2i", 0.4618, 0.9709, 0.8061], ["C", "2i", 0.4604, 0.0725, 0.4659], ["P", "2i", 0.0652, 0.7659, 0.5046], ["P", "2i", 0.4602, 0.4654, 0.7715], ["O", "2i", 0.0102, 0.155, 0.6461], ["O", "2i", 0.0681, 0.3318, 0.4135], ["O", "2i", 0.124, 0.89, 0.6131], ["O", "2i", 0.2109, 0.6725, 0.4505], ["O", "2i", 0.1912, 0.8298, 0.0984], ["O", "2i", 0.3542, 0.3808, 0.6565], ["O", "2i", 0.3382, 0.5717, 0.8628], ["O", "2i", 0.4161, 0.4196, 0.305], ["O", "2i", 0.4555, 0.6478, 0.1174]], "relaxed_in": "r²SCAN+rVV10", "starting_structure": "a measured one from the Crystallography Open Database"}, "ground_state": {"method": "r²SCAN+rVV10", "program": "dft", "energy_above_hull_meV_per_atom": 63, "magnetic_order": "none"}, "notes_on_the_results": {"notes": ["Every transition is moved up by 1.37 eV, which makes the least direct gap 6.83 eV, as in HSE06. That is also its band gap.", "The transition across r²SCAN+rVV10's least direct gap, at Γ, is forbidden or nearly so: its Kane energy 2|p|²/m is under 0.01 eV. The first transition at that point whose mean Kane energy is 1 eV or more lies 2.93 eV higher.", "Direct absorption that is under 1 per μm, but can still matter in a thick piece, begins at the least direct gap of 6.83 eV.", "Some polarisation reaches 1 per μm at 7.26 eV, and at 7.54 eV all of them do, a spread of 0.28 eV. The first polarisation lies at 31° from c and the last at 37° from a, 77° apart."]}, "run_times": {"this_property": ["HSE06 single point with band energies (72 atoms, 12 k-points, bands at 7 k-points): 34 s on 32 vCPUs (AMD EPYC).", "r²SCAN+rVV10 single point with independent-particle optics (72 atoms, 36 k-points, 279 bands, k·p interpolation between the k-points): 79 s on 16 vCPUs (AMD EPYC).", "r²SCAN+rVV10 single point with independent-particle optics (72 atoms, 36 k-points, 1 k-point for the optics, 111 empty bands): 51 s on 16 vCPUs (AMD EPYC).", "Together these used 53 vCPU-minutes."]}}